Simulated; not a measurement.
{"formula": "Sb4Te3", "space_group": "R-3m", "property": "Bader charges", "method": {"name": "r²SCAN+rVV10, with Bader's analysis of the density", "program": "our DFT code", "known_error": "In our tests on over 100 crystals, our DFT code's and VASP's mean charges of an element differed by 0.01 e in the median, and by about 0.3 e at most, in perchlorates, where our DFT code's match a calculation with all the electrons."}, "notes": ["Sites are numbered by element in the order of the structure's list, and are given only where an element's atoms differ by 0.05 e or more.", "A Bader charge is not an oxidation state: in a salt it's usually smaller, and in an alloy it also counts how the atoms share the space.", "Our own script averages the atoms' charges, and gives any maximum of the density on a bond between two like atoms of a non-metal or metalloid to those atoms.", "Electrons between the atoms, as in an electride, count as an atom's unless the density has a maximum there.", "The values leave out spin–orbit coupling."], "caution": "The crystal's structure or ground state is in some doubt; see the notes after the results.", "values": {"mean_charges_e": {"Sb": 0.3, "Te": -0.4}, "charges_of_unlike_sites_e": {"Sb1": 0.05, "Sb2": 0.57, "Sb3": -0.01, "Sb4": 0.59, "Te1": -0.49, "Te2": -0.34, "Te3": -0.36}, "mean_basin_volumes_Å3": {"Sb": 28.8, "Te": 36.6}}, "structure": {"cell": {"a": 4.302, "c": 84.317}, "sites": [["Sb", "6c", 0, 0, 0.0319], ["Sb", "6c", 0, 0, 0.2507], ["Sb", "6c", 0, 0, 0.3195], ["Sb", "6c", 0, 0, 0.4626], ["Te", "6c", 0, 0, 0.1058], ["Te", "6c", 0, 0, 0.1841], ["Te", "6c", 0, 0, 0.3958]], "relaxed_in": "r²SCAN+rVV10", "starting_structure": "a measured one from the Crystallography Open Database"}, "ground_state": {"method": "r²SCAN+rVV10", "program": "our DFT code", "energy_above_hull_meV_per_atom": 1, "magnetic_order": "none"}, "notes_on_the_results": {"notes": ["The remaining notes are on the crystal's structure and ground state.", "The ground state's bands, in r²SCAN+rVV10, touch or overlap only slightly, and that functional can close a real gap."]}, "run_times": {"this_property": ["Our DFT code, r²SCAN+rVV10 single point with Bader charges (14 atoms, 100 k-points): 44 s on 4 vCPUs (AMD EPYC)."]}}